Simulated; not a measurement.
{"formula": "C10H11N3O2", "space_group": "P-1", "property": "orbital make-up of the electronic states", "method": {"name": "r²SCAN+rVV10, with Löwdin's projections of the states", "program": "our DFT code", "known_error": "In our tests on 61 crystals, our DFT code and VASP agreed within 0.05 eV on a centre and 1 point on a share nine times in ten, but another choice of orbitals often changes a share by 10 to 60% of itself, and typically moves a centre by 0.1 eV, or by 0.3 for an early metal's d and 0.7 for a metal's p."}, "notes": ["Our DFT code projects the states on free atoms' orbitals, made orthogonal by Löwdin's method, and our own script averages over energy, so counts and shares are approximate.", "A shell's centre is the mean energy of the middle 80% of its filled states, over all its element's atoms, and its marks are the means around their 10% and 90% points. Its count includes its share of the bonds, so a formally empty shell has one too.", "What a shell has below the lowest energy that is counted, as in the 2s bands of N, O and F, is left out, so its count can be short.", "Energies are from the valence-band top, and states are counted down to −12 eV. A shell may have gaps between its marks, so its centre is a mean and needn't be a level. Weight in a distant band can pull a mark far out, and the centre too.", "The shares of the highest filled and the lowest empty state are means over any states that are degenerate with them. Those within 0.3 eV can differ, since a flatter band nearby can outweigh that state.", "The rest of the states lies in shells that aren't named, such as most elements' outer s, or in no orbital, as between the atoms."], "caution": "The crystal's structure or ground state is in some doubt; see the notes after the results.", "values": {"filled_shells": {"C 2p": {"electrons_per_atom": 2.7, "centre_eV": -5.01, "lower_mark_eV": -9.3, "upper_mark_eV": -2.0}, "H 1s": {"electrons_per_atom": 0.7, "centre_eV": -5.35, "lower_mark_eV": -9.9, "upper_mark_eV": -2.5}, "O 2p": {"electrons_per_atom": 4.4, "centre_eV": -3.89, "lower_mark_eV": -8.8, "upper_mark_eV": -1.7}, "N 2p": {"electrons_per_atom": 3.0, "centre_eV": -5.28, "lower_mark_eV": -8.9, "upper_mark_eV": -1.5}}, "shares_within_0.3_eV_of_the_valence_band_top_percent": {"C 2p": 47, "N 2p": 41, "O 2p": 5, "H 1s": 5, "the rest": 1}, "shares_within_0.3_eV_of_the_conduction_band_bottom_percent": {"O 2p": 38, "C 2p": 30, "N 2p": 28, "H 1s": 1, "the rest": 3}, "shares_of_the_highest_filled_state_percent": {"C 2p": 46, "N 2p": 42, "O 2p": 5, "H 1s": 5, "the rest": 1}, "shares_of_the_lowest_empty_state_percent": {"O 2p": 40, "C 2p": 29, "N 2p": 27, "H 1s": 1, "the rest": 2}}, "structure": {"cell": {"a": 7.321, "b": 7.83, "c": 8.922, "alpha": 109.65, "beta": 94.86, "gamma": 90.68}, "sites": [["C", "2i", -0.0075, 0.1988, 0.4276], ["C", "2i", 0.0815, 0.1749, 0.2875], ["C", "2i", 0.1047, 0.3226, 0.2324], ["C", "2i", 0.1443, 0.007, 0.2023], ["C", "2i", 0.1846, 0.3, 0.0944], ["C", "2i", 0.2256, 0.9832, 0.0616], ["C", "2i", 0.2462, 0.129, 0.0006], ["C", "2i", 0.3318, 0.2579, 0.7978], ["C", "2i", 0.4153, 0.1874, 0.6398], ["C", "2i", 0.4509, 0.3383, 0.5733], ["H", "2i", 0.0588, 0.4552, 0.2998], ["H", "2i", 0.1291, 0.8924, 0.2429], ["H", "2i", 0.2005, 0.4146, 0.0543], ["H", "2i", 0.1954, 0.3088, 0.7808], ["H", "2i", 0.3237, 0.0798, 0.5556], ["H", "2i", 0.3263, 0.4104, 0.5623], ["H", "2i", 0.3527, -0.0143, 0.7991], ["H", "2i", 0.4166, 0.3712, 0.8821], ["H", "2i", 0.447, 0.562, 0.3479], ["H", "2i", 0.4551, 0.8746, 0.3422], ["H", "2i", 0.4981, 0.7145, 0.5444], ["O", "2i", 0.2616, 0.6854, 0.0392], ["O", "2i", 0.347, 0.7722, 0.8488], ["N", "2i", 0.0813, 0.7786, 0.4577], ["N", "2i", 0.2814, 0.8039, 0.9791], ["N", "2i", 0.3172, 0.112, 0.8636]], "relaxed_in": "r²SCAN+rVV10", "starting_structure": "a measured one from the Crystallography Open Database"}, "ground_state": {"method": "r²SCAN+rVV10", "program": "our DFT code", "energy_above_hull_meV_per_atom": 319, "magnetic_order": "none"}, "notes_on_the_results": {"notes": ["The remaining notes are on the crystal's structure and ground state.", "Its volume ends 9% smaller than in the measured structure from which it began. The calculation leaves out thermal and zero-point expansion.", "In our tests on crystals of molecules, so narrow a gap in r²SCAN+rVV10 was typically 25 to 40% narrower than HSE06's, which may itself be too narrow."]}, "run_times": {"this_property": ["Our DFT code, r²SCAN+rVV10 single point with density of states (52 atoms, 48 k-points, 448-point k-mesh for the density of states): 1.7 min on 16 vCPUs (AMD EPYC)."]}}